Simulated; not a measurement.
{"formula": "Cu5AuGa2", "space_group": "I4/mmm", "property": "optical response and colour of a metal", "method": {"name": "r²SCAN", "program": "dft", "known_error": "In our tests on 21 metals, its reflectance near 633 nm missed the measured one by 4 percentage points in the median, but by 19 to 28 in copper, TiN and AuAl₂, and in an earlier test by 38 in VN."}, "notes": ["The spectrum is that of independent particles, without local fields or spin–orbit coupling. The free electrons' damping isn't calculated, but taken as 0.1 eV. The transitions between bands are smeared by 0.1 eV, and their lifetimes, which would smooth peaks and dips, are left out.", "A reflectance is a flat surface's at normal incidence, and the colour is that of its mirror reflection in daylight. They and ε are means over polarisations. The film is free-standing and has that mean ε, and the sunlight is AM1.5G. The sphere is far smaller than the wavelength, and a value for a range is a mean over photon energy.", "r²SCAN puts the filled d bands of Cu too high, so any transitions from them begin too low, in a true metal by some tenths of an eV.", "The lowest plasmon is taken as the first energy at which ε₁ rises through zero with an ε₂ under 2, or under 5 if that zero is sharp. The strongest peak of energy loss can lie far higher. Over 8 eV ε₁ often grazes zero, so the plasmon can be many eV wide, and another zero could have counted. Its energy hasn't been tested against measurement."], "structure": {"cell": {"a": 5.363, "c": 7.268}, "sites": [["Cu", "2a", 0, 0, 0], ["Cu", "8f", 0.25, 0.25, 0.25], ["Au", "2b", 0, 0, 0.5], ["Ga", "4c", 0, 0.5, 0]], "relaxed_in": "r²SCAN", "starting_structure": "a calculated one from the Alexandria database"}, "values": {"unscreened_plasma_energy_of_free_electrons_eV": 8.25, "least_unscreened_plasma_energy_over_polarisations_eV": 7.96, "polarisation_of_plasmon_and_onset": "none, as they are those of the mean ε", "lowest_plasmon_eV": 14.85, "interband_onset_eV": null, "reflectance_percent": {"450 nm": 59, "550 nm": 70, "633 nm": 69, "650 nm": 69}, "permittivity_at_633_nm": {"ε1": -12, "ε2": 14}, "interband_ε2": {"0.5 eV": 51, "0.75 eV": 23, "1 eV": 8.8, "1.25 eV": 6.1, "1.5 eV": 7.5, "2 eV": 13, "3 eV": 7.1, "5 eV": 6.5}, "plasmonic_quality_−ε1/ε2_at_633_nm": 0.85, "colour_CIELAB": {"L*": 86, "a*": -4, "b*": 8, "C*": 9}, "sunlight_absorbed_by_an_opaque_piece_percent": 23, "daylight_through_a_10_nm_film_percent": 31, "width_of_hyperbolic_range_eV": 0.0, "absorption_of_a_small_sphere_in_water_um2_per_um3": {"400 to 700 nm": 24, "700 to 1350 nm": 2.8}, "mean_interband_ε2_from_800_to_2500_nm": 16}, "ground_state": {"method": "r²SCAN", "program": "dft", "energy_above_hull_meV_per_atom": 46, "magnetic_order": "none"}, "notes_on_the_results": {"notes": ["The free electrons' plasma energy is 8.25 eV (8.4 across c and 8.0 along c). With the transitions between bands, the lowest plasmon lies at 14.85 eV, where the mean ε₁ rises through zero and ε₂, with the free electrons' part, is 1.3.", "Up to 8 eV, the mean ε₂ of the transitions between bands has local peaks of 13 at 2.0 eV and 8.8 at 3.5 eV. It is already over 1 at 0.3 eV, the lowest energy that is looked at, so no onset is given. A clear window, in which it stays under 1 just above the plasmon, is looked for only where the plasmon lies under 5 eV.", "The absorption of a small sphere of it in water has no strong, clear peak between 0.5 and 5 eV, but rises to 79 μm² per μm³ by 5 eV. The sphere's plasmon needs ε₁ near −3.5 and a small ε₂.", "The remaining notes are on the crystal's structure and ground state.", "The crystal's relaxation began in space group I4mm with 8 atoms in the primitive cell, and ended within 0.03 Å of the higher symmetry of space group I4/mmm."]}, "run_times": {"this_property": ["r²SCAN single point with independent-particle optics (8 atoms, 8×8×8 k-mesh, 106 bands, k·p interpolation between the k-points): 88 s on 4 vCPUs (AMD EPYC)."]}}